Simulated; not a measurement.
{"formula": "Cd(C2H6OS)2(SCN)2", "space_group": "P-1", "property": "Seebeck coefficient against doping and temperature", "of": {"carriers": "electrons"}, "method": {"name": "Boltzmann equation at a constant relaxation time, on HSE06's bands with spin–orbit coupling, as our own script fitted them to its levels and r²SCAN's", "program": "The DFT code and BoltzTraP2 26.3.1", "known_error": "In our only tests with gaps over 1 eV in r²SCAN, on three oxides and TiCoSb, whose gaps reach 2.2 eV, it fell short of all 14 measured coefficients, typically by a third."}, "notes": ["BoltzTraP2 interpolated the bands from 339 k-points that symmetry leaves distinct, and misses further points near the edges by about 2 meV.", "Each mass is that of one parabolic band with as many electrons and the same conductivity or Seebeck coefficient.", "The values without an axis are for grains of all orientations side by side. In so low a symmetry the axes are the conductivity's principal ones, which are found anew at each doping and temperature.", "While one sign of carrier conducts, the coefficient depends on how the relaxation time changes with energy, and not on its length. The second set of values has scattering in proportion to the density of states, which in doped crystals missed measurements by more, nearly always falling short, and sometimes had the wrong sign.", "The highest power factor is sought among the dopings of 10¹⁷ to 10²¹ per cm³ that give the coefficient the carriers' own sign, and leave the Fermi level within 0.5 eV of the gap.", "Doping only moves the Fermi level in the static crystal's bands, which is crude at 10²¹ per cm³. Phonon drag and polarons are left out, and whether the crystal can be so doped or so heated isn't calculated.", "The remaining notes are on the crystal's structure and ground state.", "The gap in r²SCAN+rVV10 is typically 20 to 30% too narrow, by our tests."], "caution": "Some of these results are doubtful; see the notes after them.", "structure": {"cell": {"a": 5.837, "b": 7.786, "c": 8.081, "alpha": 112.37, "beta": 103.79, "gamma": 95.83}, "sites": [["N", "2i", 0.2532, 0.8104, 0.897], ["H", "2i", 0.0358, 0.7978, 0.5293], ["H", "2i", 0.1573, 0.435, 0.5891], ["H", "2i", 0.1198, 0.6043, 0.3608], ["H", "2i", 0.3203, 0.0752, 0.5406], ["H", "2i", 0.5257, 0.3003, 0.6869], ["H", "2i", 0.51, 0.1205, 0.772], ["Cd", "1a", 0, 0, 0], ["C", "2i", 0.0281, 0.332, 0.6006], ["C", "2i", 0.4078, 0.1806, 0.6843], ["C", "2i", 0.4116, 0.7742, 0.8327], ["O", "2i", -0.0069, 0.8984, 0.2345], ["S", "2i", 0.181, 0.2736, 0.7857], ["S", "2i", 0.3739, 0.284, 0.2615]], "relaxed_in": "r²SCAN+rVV10", "starting_structure": "a measured one from the Crystallography Open Database"}, "values": {"net_doping_per_cm3": [1e+18, 1e+19, 1e+20, 1e+21], "seebeck_coefficient_microvolt_per_K": {"300 K": [-680, -482, -286, -103], "600 K": [-740, -542, -344, -145], "900 K": [-768, -570, -371, -170]}, "seebeck_coefficient_with_scattering_by_density_of_states_microvolt_per_K": {"300 K": [-648, -450, -260, -123], "600 K": [-753, -554, -358, -170], "900 K": [-783, -584, -386, -185]}, "seebeck_coefficient_by_axis_microvolt_per_K": {"best conducting": {"300 K": [-684, -486, -290, -107], "600 K": [-745, -546, -348, -149], "900 K": [-770, -572, -373, -172]}, "second": {"300 K": [-667, -469, -275, -96], "600 K": [-730, -532, -333, -130], "900 K": [-762, -564, -365, -167]}, "third": {"300 K": [-670, -472, -272, -74], "600 K": [-717, -518, -320, -124], "900 K": [-753, -555, -357, -163]}}, "conductivity_over_relaxation_time_1e18_per_ohm_m_s": {"300 K": [0.0089, 0.089, 0.87, 7.7], "600 K": [0.0077, 0.077, 0.76, 7.1], "900 K": [0.0071, 0.071, 0.71, 6.8]}, "conductivity_over_relaxation_time_by_axis_1e18_per_ohm_m_s": {"best conducting": {"300 K": [0.02, 0.2, 2.0, 18], "600 K": [0.018, 0.18, 1.8, 17], "900 K": [0.017, 0.17, 1.7, 16]}, "second": {"300 K": [0.0038, 0.038, 0.37, 3.0], "600 K": [0.003, 0.03, 0.3, 2.6], "900 K": [0.0027, 0.027, 0.27, 2.4]}, "third": {"300 K": [0.0028, 0.028, 0.27, 2.0], "600 K": [0.002, 0.02, 0.2, 1.6], "900 K": [0.0017, 0.017, 0.17, 1.5]}}, "fermi_level_above_the_conduction_band_bottom_eV": {"300 K": [-0.15, -0.08, -0.02, 0.06], "600 K": [-0.34, -0.22, -0.1, 0.05], "900 K": [-0.54, -0.37, -0.19, 0.02]}, "conductivity_mass_in_electron_masses": {"300 K": [3.2, 3.2, 3.2, 3.7], "600 K": [3.7, 3.7, 3.7, 4.0], "900 K": [4.0, 4.0, 4.0, 4.2]}, "seebeck_mass_in_electron_masses": {"300 K": [4.3, 4.3, 4.2, 3.7], "600 K": [3.4, 3.4, 3.3, 2.9], "900 K": [2.8, 2.8, 2.8, 2.5]}, "highest_power_factor_over_relaxation_time_1e10_W_per_m_K2_s": {"300 K": 10, "600 K": 16, "900 K": 20}, "doping_at_that_power_factor_per_cm3": {"300 K": 4e+20, "600 K": 7e+20, "900 K": 9e+20}, "seebeck_coefficient_at_that_power_factor_microvolt_per_K": {"300 K": -168, "600 K": -182, "900 K": -184}, "gap_of_these_bands_eV": 5.2}, "ground_state": {"method": "r²SCAN+rVV10", "program": "dft", "energy_above_hull_meV_per_atom": 238, "magnetic_order": "none"}, "notes_on_the_results": {"notes": ["The bands are r²SCAN's, corrected by a fit to HSE06's own levels at 59 k-points. Near the edges the fit misses a point that is left out of it by about 13 meV, on average.", "The bands have a gap of 5.20 eV, against a gap of 4.37 eV in r²SCAN with spin–orbit coupling.", "Within 0.3 eV of their bottom, the conduction bands have minima at the zone-boundary point k = (0, 0, 0.5) (one valley) and at the zone-boundary point k = (0, 0.5, −0.5) (one valley, 0.29 eV higher). Here k is in the reciprocal axes of the conventional cell. Near the valence band's top the fit misses one of HSE06's own levels by 42 meV. Valleys with a barrier of under 15 meV between them count as one.", "The remaining notes are on the crystal's structure and ground state.", "Its volume ends 6% smaller than in the measured structure from which it began. The calculation leaves out thermal and zero-point expansion."]}, "run_times": {"this_property": ["r²SCAN single point, 2 runs (27 atoms): 5 s (36 k-points) and 13 s (140 k-points) on 16 vCPUs (AMD EPYC).", "r²SCAN single point with band energies, 3 runs (27 atoms, 36 k-points): from 7 s (bands at 24 k-points) to 13 s (bands at 144 k-points) on 16 vCPUs (AMD EPYC), summing to 27 s.", "r²SCAN+SOC single point with band energies, 6 runs (27 atoms, 36 k-points): from 16 s (bands at 7 k-points) to 47 s (bands at 99 k-points) on 16 vCPUs (AMD EPYC), summing to 3.5 min.", "Gaussian-process model of a hybrid's correction to the bands, 4 runs: 2 to 3 s each on 4 vCPUs (Intel Xeon), summing to 9 s.", "HSE06+SOC single point with band energies, 3 runs (27 atoms, 12 k-points, light settings): from 85 s (bands at 16 k-points) to 1.7 min (bands at 20 k-points) on 16 vCPUs (AMD EPYC), summing to 4.7 min.", "BoltzTraP2, band interpolation and Boltzmann transport (27 atoms, 11 bands, 339 irreducible k-points): 4 s on 4 vCPUs (Intel Xeon).", "BoltzTraP2, band interpolation and search for valleys (27 atoms, 11 bands, 339 irreducible k-points): 2 s on 4 vCPUs (Intel Xeon).", "Together these used 2.4 vCPU-hours."]}}